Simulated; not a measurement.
{"formula": "CaPt4In", "space_group": "F-43m", "property": "Bader charges", "method": {"name": "r²SCAN, with Bader's analysis of the density", "program": "our DFT code", "known_error": "In our tests on over 100 crystals, our DFT code's and VASP's mean charges of an element differed by 0.01 e in the median, and by about 0.3 e at most, in perchlorates, where our DFT code's match a calculation with all the electrons."}, "notes": ["A Bader charge is not an oxidation state: in a salt it's usually smaller, and in an alloy it also counts how the atoms share the space.", "Our own script averages the atoms' charges, and gives any maximum of the density on a bond between two like atoms of a non-metal or metalloid to those atoms.", "Electrons between the atoms, as in an electride, count as an atom's unless the density has a maximum there.", "The values leave out spin–orbit coupling."], "structure": {"cell": {"a": 7.593}, "sites": [["Ca", "4a", 0, 0, 0], ["Pt", "16e", 0.6246, 0.6246, 0.6246], ["In", "4c", 0.25, 0.25, 0.25]], "relaxed_in": "r²SCAN", "starting_structure": "a calculated one from the Alexandria database"}, "values": {"mean_charges_e": {"Ca": 1.43, "Pt": -0.55, "In": 0.76}, "mean_basin_volumes_Å3": {"Ca": 12.2, "Pt": 19.7, "In": 18.4}}, "ground_state": {"method": "r²SCAN", "program": "our DFT code", "energy_above_hull_meV_per_atom": 41, "magnetic_order": "none"}, "run_times": {"this_property": ["Our DFT code, r²SCAN single point with Bader charges (6 atoms, 9×9×9 k-mesh): 13 s on 4 vCPUs (AMD EPYC)."]}}